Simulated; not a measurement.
{"formula": "Ho2Au2Sn", "space_group": "P4_2/mnm", "property": "Mössbauer parameters", "of": {"nucleus": "119Sn"}, "method": {"name": "r²SCAN", "program": "our DFT code", "known_error": "In our tests its isomer shifts missed 27 measured ones by 0.12 mm/s on average, and its splittings were typically a quarter off, and too large for tin(II)."}, "notes": ["The parameters are for atoms at rest. Velocities are for the γ ray of 23.87 keV. The splitting has the sign of eQVzz, for the excited level's tabulated quadrupole moment Q of −132 mb (Stone, IAEA, INDC(NDS)-0833, 2021).", "The isomer shift is against CaSnO₃ or SnO₂, from the density at the nucleus by a straight line that is fitted to the measured shifts of 27 sites. How well it ranks similar crystals hasn't been tested. Any hyperfine field from the 4f moments of Ho is left out.", "Spin–orbit coupling is left out, which can move the gradients at and beside Au and Sn. In our tests it moved some heavy elements' by next to nothing, and Bi's in Bi₂Se₃ by over half.", "The remaining notes are on the crystal's structure and ground state.", "Ho is calculated as trivalent, with its 4f electrons held in the core, so their moment and levels are left out. Its PAW file is pslibrary's, regenerated with an added f projector that was set by agreement with VASP.", "The ground state's values with spin–orbit coupling are our DFT code's without it, plus the changes that VASP finds in r²SCAN, since our DFT code can't add it with our PAW files that hold 4f electrons in the core."], "caution": "The crystal's structure or ground state is in some doubt; see the notes after the results.", "values": {"sites": {"Sn": {"isomer_shift_mm_per_s": 1.95, "quadrupole_splitting_mm_per_s": -0.3, "Vzz_1e21_V_per_m2": 3.67, "asymmetry": 0, "Vzz_axis": "along c"}}}, "structure": {"cell": {"a": 7.822, "c": 7.454}, "sites": [["Ho", "4f", 0.1591, 0.1591, 0], ["Ho", "4g", 0.3185, 0.6815, 0], ["Au", "8j", 0.3722, 0.3722, 0.2258], ["Sn", "4d", 0, 0.5, 0.25]], "relaxed_in": "r²SCAN", "starting_structure": "a calculated one from the Materials Project"}, "ground_state": {"method": "r²SCAN", "program": "our DFT code", "energy_above_hull_meV_per_atom": 39, "magnetic_order_without_4f_moments": "none"}, "notes_on_the_results": {"notes": ["At Sn, a coarser mesh of k-points changes the quadrupole splitting by 0.03 mm/s.", "By Löwdin's projections, Sn's valence shell holds 1.48 s and 3.04 p electrons, of which the p orbital along the axis of Vzz holds 0.95 electrons, and the two across it 1.05 each on average. These counts move charge from anions to cations, so they compare only between sites with like neighbours, and to about 0.03 electron. In our tests an imbalance of under 0.2 electron followed the gradient poorly. In a few test crystals an s electron was worth about +3.6 mm/s of shift, and a p electron −0.4.", "The remaining notes are on the crystal's structure and ground state.", "Learned potentials relaxed some other structures of this formula and put them higher, and DFT didn't calculate them, so one may still be lower."]}, "run_times": {"this_property": ["Our DFT code, r²SCAN single point with electric field gradients, 2 runs (20 atoms): 18 s (200 k-points) and 23 s (384 k-points) on 16 vCPUs (AMD EPYC).", "Our DFT code, r²SCAN single point (20 atoms, 200 k-points): 29 s on 16 vCPUs (AMD EPYC).", "Together these used 19 vCPU-minutes."]}}